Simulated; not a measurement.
{"formula": "Ni2AuIn", "space_group": "Fm-3m", "property": "relaxed structure and formation energy", "method": {"name": "r²SCAN", "program": "our DFT code", "known_error": "On alloys and other crystals with few anions or none in our tests, it missed measured formation enthalpies by 0.05 eV per atom and volumes by 1.5% on average. Its competing phases and elements may have used any of our builds. Put on one zero, their energies agreed within 0.13 meV per atom in nine of ten, but about one magnetic run in fifty ended in another state."}, "notes": ["A learned potential took the relaxation's first steps, and DFT finished it. No distortion of lower symmetry was looked for, except any that an order of spins or orbitals brings, so the crystal may be unstable against one.", "The values with spin–orbit coupling rest on a further run, with no atom moved. All the others leave it out. In our tests on six compounds, our DFT code and VASP differed by 0.01 eV per atom on average in the coupling's effect on the formation energy.", "The hull is built from a list of measured and predicted phases of these elements, in the same method. Most of those were relaxed by a learned potential and then loosely by DFT, which in a few left the potential's cell as it was.", "In our tests the cohesive energies of 22 transition metals missed by 0.4 eV per atom on average, and a compound carries its elements' errors in proportion.", "The states at the Fermi level are averaged over about 0.1 eV.", "The formation energy is relative to ferromagnetic fcc Ni, fcc Au and tetragonal In.", "Our list of phases has no other structure of this formula, so none was compared.", "The relaxed crystal is itself among the listed phases, one from the Materials Project."], "values": {"formation_energy_eV_per_atom": -0.076, "energy_above_hull_meV_per_atom": 64, "cohesive_energy_eV_per_atom": 3.86, "band_gap_eV": 0.0, "states_at_fermi_level_per_eV_per_atom": 0.55, "unenhanced_sommerfeld_coefficient_mJ_per_K2_per_mol_of_atoms": 1.3, "density_g_per_cm3": 12.42, "volume_Å3_per_atom": 14.34, "magnetic_order": "none", "formation_energy_with_spin_orbit_eV_per_atom": -0.09, "band_gap_with_spin_orbit_eV": 0.0, "states_at_fermi_level_with_spin_orbit_per_eV_per_atom": 0.56, "dimensions_of_bonding": 3, "is_polar": false, "nearest_neighbours_Å": {"Ni–Au": 2.65, "Ni–In": 2.65}, "neighbours": {"Ni": "4 Au at 2.65 Å, 4 In at 2.65 Å and 6 Ni at 3.06 Å", "Au": "8 Ni at 2.65 Å and 6 In at 3.06 Å", "In": "8 Ni at 2.65 Å and 6 Au at 3.06 Å"}, "lowest_mixture_of_other_formulas": [{"formula": "AuIn", "space_group": "Cmcm", "share_of_atoms": 0.5, "formation_energy_eV_per_atom": -0.28, "structure_is_from": "our own calculations"}, {"formula": "Ni", "share_of_atoms": 0.5}], "energy_above_that_mixture_meV_per_atom": 64}, "structure": {"cell": {"a": 6.122}, "sites": [["Ni", "8c", 0.25, 0.25, 0.25], ["Au", "4a", 0, 0, 0], ["In", "4b", 0.5, 0.5, 0.5]], "relaxed_in": "r²SCAN", "before_relaxation": {"source": "a calculated one from the Alexandria database", "space_group": "Fm-3m", "cell": {"a": 6.204}, "sites": [["Ni", "8c", 0.25, 0.25, 0.25], ["Au", "4a", 0, 0, 0], ["In", "4b", 0.5, 0.5, 0.5]]}}, "notes_on_the_results": {"notes": ["No lower state came from starting with parallel or opposed spins."]}, "run_times": {"relaxation_and_ground_state": ["The learned potential PET-OMat, first guess at the structure, which DFT may not use (4 atoms): 8 s on 4 vCPUs (Intel Xeon).", "Our DFT code, r²SCAN single point, 10 runs: from 5 s (4 atoms, 8×8×8 k-mesh, light settings) to 15 s (8 atoms, 256 k-points, spin-polarised, light settings) on 4 vCPUs (AMD EPYC), summing to 91 s.", "Our DFT code, r²SCAN relaxation, 2 runs (4 atoms, 4 steps): 8 s (9×9×9 k-mesh) and 8 s (15×15×15 k-mesh) on 4 vCPUs (AMD EPYC).", "Our DFT code, r²SCAN single point with band energies (4 atoms, 9×9×9 k-mesh, bands at 132 k-points): 19 s on 4 vCPUs (Intel Xeon).", "Our DFT code, r²SCAN single point with density of states (4 atoms, 13×13×13 k-mesh): 10 s on 4 vCPUs (AMD EPYC).", "Our DFT code, r²SCAN+SOC single point with density of states (4 atoms, 13×13×13 k-mesh): 10 s on 16 vCPUs (AMD EPYC).", "Together these used 12 vCPU-minutes."]}}